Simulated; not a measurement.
{"formula": "Rb2PbBe2F8", "space_group": "R-3m", "property": "Bader charges", "method": {"name": "r²SCAN, with Bader's analysis of the density", "program": "our DFT code", "known_error": "In our tests on over 100 crystals, our DFT code's and VASP's mean charges of an element differed by 0.01 e in the median, and by about 0.3 e at most, in perchlorates, where our DFT code's match a calculation with all the electrons."}, "notes": ["A Bader charge is not an oxidation state: in a salt it's usually smaller, and in an alloy it also counts how the atoms share the space.", "Our own script averages the atoms' charges, and gives any maximum of the density on a bond between two like atoms of a non-metal or metalloid to those atoms.", "The values leave out spin–orbit coupling.", "The remaining notes are on the crystal's structure and ground state.", "Without spin–orbit coupling, the gap in r²SCAN of a halide of Tl or Pb is typically about 10% too narrow.", "With spin–orbit coupling a gap in r²SCAN is usually too narrow, so it needn't be nearer the real one than the gap without."], "structure": {"cell": {"a": 5.496, "c": 21.408}, "sites": [["Rb", "6c", 0, 0, 0.202], ["Pb", "3a", 0, 0, 0], ["Be", "6c", 0, 0, 0.3983], ["F", "6c", 0, 0, 0.327], ["F", "18h", 0.1544, 0.8456, 0.5771]], "relaxed_in": "r²SCAN", "starting_structure": "a calculated one, made by putting other elements into a structure from the Materials Project or the Crystallography Open Database and relaxing it with the learned potential PET-OMat"}, "values": {"mean_charges_e": {"Rb": 0.91, "Pb": 1.66, "Be": 1.78, "F": -0.88}, "mean_basin_volumes_Å3": {"Rb": 22.3, "Pb": 21.1, "Be": 1.3, "F": 14.8}}, "ground_state": {"method": "r²SCAN", "program": "our DFT code", "energy_above_hull_meV_per_atom": 0, "magnetic_order": "none"}, "run_times": {"this_property": ["Our DFT code, r²SCAN single point with Bader charges (13 atoms, 196 k-points): 10 s on 4 vCPUs (AMD EPYC)."]}}